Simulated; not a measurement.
{"formula": "Li2Ti3O7", "space_group": "P2_1/m", "property": "band gap under pressure", "method": {"name": "r²SCAN, from cells of slightly less and more volume with the shape and atoms relaxed, at 0 K", "program": "dft", "known_error": "In our tests of r²SCAN on nine mostly stiff crystals without moments, the gap's dE/d ln V was on average 1.0 eV from the measured one and its dE/dP 7 meV per GPa, though a soft crystal's error per GPa can be many times that."}, "notes": ["The remaining notes are on the crystal's structure and ground state.", "In a wide-gap oxide of Ti, V, Nb, Ta, Mo or W, the gap in r²SCAN is typically 0 to 15% below the measured edge of absorption, by our tests."], "caution": "Some of these results are doubtful; see the notes after them.", "values": {"gap_slope_with_pressure_meV_per_GPa": 7.2, "gap_slope_with_log_volume_eV": -0.65, "least_direct_gap_slope_with_log_volume_eV": -1.41, "hydrostatic_bulk_modulus_GPa": 89.9}, "structure": {"cell": {"a": 7.535, "b": 3.727, "c": 9.363, "beta": 97.35}, "sites": [["Li", "2e", 0.0741, 0.25, 0.0939], ["Li", "2e", 0.9004, 0.25, 0.6751], ["Ti", "2e", 0.2345, 0.25, 0.8416], ["Ti", "2e", 0.3348, 0.25, 0.5322], ["Ti", "2e", 0.4473, 0.25, 0.2211], ["O", "2e", 0.0093, 0.25, 0.8756], ["O", "2e", 0.1465, 0.25, 0.6291], ["O", "2e", 0.2432, 0.25, 0.3366], ["O", "2e", 0.3207, 0.25, 0.051], ["O", "2e", 0.4929, 0.25, 0.7425], ["O", "2e", 0.5944, 0.25, 0.4513], ["O", "2e", 0.6957, 0.25, 0.1641]], "relaxed_in": "r²SCAN", "starting_structure": "a calculated one from the Materials Project"}, "ground_state": {"method": "r²SCAN", "program": "dft", "energy_above_hull_meV_per_atom": 20, "band_gap_eV": 3.55, "magnetic_order": "none"}, "notes_on_the_results": {"notes": ["With 2% less and more volume (steps of 0.02 in ln V), and the shape and atoms relaxed, the pressure changes by +1.82 and −1.77 GPa, which is a bulk modulus of 89.9 GPa. Each 1% of volume changes a by 0.68%, b by 0.01% and c by 0.29%, and the angles too.", "The r²SCAN gap changes by +11 meV when squeezed and by −15 meV when stretched, so dE/d ln V is −0.65 eV and dE/dP is 7.2 meV per GPa.", "The least direct gap changes by +28 meV when squeezed and by −29 meV when stretched, so its dE/d ln V is −1.41 eV and its dE/dP is 15.7 meV per GPa.", "A slope of under 1 eV in the volume is within the method's error, so even its sign is unsure.", "The remaining notes are on the crystal's structure and ground state.", "Learned potentials relaxed some other structures of this formula and put them higher, and DFT didn't calculate them, so one may still be lower."]}, "run_times": {"this_property": ["r²SCAN relaxation in a fixed cell, 9 runs (24 atoms, 140 k-points): from 18 s (3 steps) to 33 s (7 steps) on 16 vCPUs (AMD EPYC), summing to 3.4 min.", "r²SCAN single point with band energies, 3 runs (24 atoms, 36 k-points): from 7 s to 9 s (both of those: bands at 45 k-points) on 16 vCPUs (AMD EPYC), summing to 25 s.", "Together these used 61 vCPU-minutes."]}}